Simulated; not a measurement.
{"formula": "Nd3Rh4Ge13", "space_group": "Pm-3n", "property": "relaxed structure and formation energy", "method": {"name": "r²SCAN", "program": "our DFT code", "known_error": "On compounds of trivalent lanthanides with 4f in the core in our tests, it missed measured volumes by 1.5% and five formation enthalpies by 0.1 eV per atom on average. Its competing phases and elements may have used any of our builds. Put on one zero, their energies agreed within 0.13 meV per atom in nine of ten, but about one magnetic run in fifty ended in another state."}, "notes": ["A learned potential took the relaxation's first steps, and DFT finished it. No distortion of lower symmetry was looked for, except any that an order of spins or orbitals brings, so the crystal may be unstable against one.", "The hull is built from a list of measured and predicted phases of these elements, in the same method. Most of those were relaxed by a learned potential and then loosely by DFT, which in a few left the potential's cell as it was.", "The states at the Fermi level are averaged over about 0.1 eV.", "A label such as Ge1 counts that element's sites, in the structure's order.", "The formation energy is relative to double hcp Nd, fcc Rh and diamond Ge.", "Our list of phases has no other structure of this formula, so none was compared.", "Nd is calculated as trivalent, with its 4f electrons held in the core, so their moment and levels are left out. Its PAW file is pslibrary's, regenerated with an added f projector that was set by agreement with VASP.", "Holding 4f in the core leaves false steps in formation energy from one lanthanide to the next. The energy above the hull mostly cancels these steps. A frozen 4f shell overstates the lanthanides' contraction."], "structure": {"cell": {"a": 9.069}, "sites": [["Nd", "6c", 0.25, 0, 0.5], ["Rh", "8e", 0.25, 0.25, 0.25], ["Ge", "2a", 0, 0, 0], ["Ge", "24k", 0, 0.146, 0.3018]], "relaxed_in": "r²SCAN", "before_relaxation": {"source": "a calculated one from the Materials Project", "space_group": "Pm-3n", "cell": {"a": 9.118}, "sites": [["Nd", "6c", 0.25, 0, 0.5], ["Rh", "8e", 0.25, 0.25, 0.25], ["Ge", "2a", 0, 0, 0], ["Ge", "24k", 0, 0.1496, 0.3083]]}}, "values": {"formation_energy_eV_per_atom": -0.523, "energy_above_hull_meV_per_atom": 96, "band_gap_eV": 0.0, "states_at_fermi_level_per_eV_per_atom": 0.28, "unenhanced_sommerfeld_coefficient_mJ_per_K2_per_mol_of_atoms": 0.67, "density_g_per_cm3": 7.96, "volume_Å3_per_atom": 18.65, "magnetic_order_without_4f_moments": "none", "dimensions_of_bonding": 3, "is_polar": false, "nearest_neighbours_Å": {"Rh–Ge": 2.5, "Ge–Ge": 2.65, "Nd–Ge": 3.18}, "neighbours": {"Nd": "12 Ge (8 at 3.18 and 4 at 3.24 Å) and 4 Rh at 3.21 Å", "Rh": "6 Ge at 2.50 Å and 3 Nd at 3.21 Å", "Ge1": "12 Ge at 3.04 Å [distorted icosahedron]", "Ge2": "2 Rh at 2.50 Å, 4 Ge (1 at 2.65, 1 at 3.04 and 2 at 3.17 Å) and 3 Nd (2 at 3.18 and 1 at 3.24 Å)"}, "lowest_mixture_of_other_formulas": [{"formula": "Nd2Rh3Ge5", "space_group": "Ibam", "share_of_atoms": 0.5, "formation_energy_eV_per_atom": -0.871, "structure_is_from": "the Materials Project"}, {"formula": "NdRhGe3", "space_group": "I4mm", "share_of_atoms": 0.25, "formation_energy_eV_per_atom": -0.734, "structure_is_by_analogy": true}, {"formula": "Ge", "share_of_atoms": 0.25}], "energy_above_that_mixture_meV_per_atom": 96}, "notes_on_the_results": {"notes": ["The relaxed crystal is itself among the listed phases, one from the Materials Project, and the Materials Project or the COD lists a sample in its space group.", "No lower state came from starting with parallel spins."]}, "run_times": {"relaxation_and_ground_state": ["The learned potential PET-OMat, first guess at the structure, which DFT may not use (40 atoms): 10 s on 4 vCPUs (AMD EPYC).", "Our DFT code, r²SCAN single point, 3 runs (40 atoms, spin-polarised): from 14 s (3×3×3 k-mesh) to 26 s (54 k-points, light settings) on 16 vCPUs (Intel Xeon), summing to 63 s.", "Our DFT code, r²SCAN single point (40 atoms, 54 k-points, light settings): 38 s on 4 vCPUs (Intel Xeon).", "Our DFT code, r²SCAN relaxation, 2 runs (40 atoms): 17 s (54 k-points, 5 steps) and 49 s (128 k-points, 4 steps) on 16 vCPUs (Intel Xeon).", "Our DFT code, r²SCAN single point with band energies, 2 runs (40 atoms, 54 k-points, bands at 28 k-points): 38 to 40 s each on 16 vCPUs (Intel Xeon).", "Together these used 58 vCPU-minutes."]}}